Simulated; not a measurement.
{"formula": "Cu2GeTe3", "space_group": "P1", "property": "electric field gradients and quadrupole couplings", "method": {"name": "r²SCAN+rVV10", "program": "dft", "known_error": "In our tests on 74 crystals, 83 quadrupole couplings of various elements lay typically 10% from the measured ones, and within 25% four times in five, though small ones can be far off."}, "notes": ["The gradients are for atoms at rest. Vzz is the tensor's principal value of largest size. A coupling is the size of eQVzz/h, for the isotope's tabulated quadrupole moment Q (Stone, IAEA, INDC(NDS)-0833, 2021). A site's number counts its element's sites in the structure's order.", "Spin–orbit coupling is left out, which can move the gradients at and beside Te. In our tests it moved some heavy elements' by next to nothing, and Bi's in Bi₂Se₃ by over half."], "caution": "Some of these results are doubtful; see the notes after them.", "values": {"sites": {"Cu1": {"Vzz_1e21_V_per_m2": 2.48, "asymmetry": 0.28, "Vzz_axis": "at 79° to its shortest bond (to Te)", "isotope": "63Cu", "quadrupole_coupling_size_MHz": 13.2, "highest_NQR_line_MHz": 6.68}, "Cu2": {"Vzz_1e21_V_per_m2": -1.0, "asymmetry": 0.54, "Vzz_axis": "at 44° to its shortest bond (to Te)", "isotope": "63Cu", "quadrupole_coupling_size_MHz": 5.34, "highest_NQR_line_MHz": 2.8}, "Cu3": {"Vzz_1e21_V_per_m2": 2.42, "asymmetry": 0.77, "Vzz_axis": "at 88° to its shortest bond (to Te)", "isotope": "63Cu", "quadrupole_coupling_size_MHz": 12.9, "highest_NQR_line_MHz": 7.06}, "Cu4": {"Vzz_1e21_V_per_m2": 1.98, "asymmetry": 0.44, "Vzz_axis": "at 83° to its shortest bond (to Te)", "isotope": "63Cu", "quadrupole_coupling_size_MHz": 10.5, "highest_NQR_line_MHz": 5.44}, "Cu5": {"Vzz_1e21_V_per_m2": -1.02, "asymmetry": 0.17, "Vzz_axis": "at 44° to its shortest bond (to Te)", "isotope": "63Cu", "quadrupole_coupling_size_MHz": 5.44, "highest_NQR_line_MHz": 2.73}, "Cu6": {"Vzz_1e21_V_per_m2": 2.27, "asymmetry": 0.58, "Vzz_axis": "at 67° to its shortest bond (to Te)", "isotope": "63Cu", "quadrupole_coupling_size_MHz": 12.1, "highest_NQR_line_MHz": 6.36}, "Cu7": {"Vzz_1e21_V_per_m2": -3.01, "asymmetry": 0.96, "Vzz_axis": "at 23° to its shortest bond (to Te)", "isotope": "63Cu", "quadrupole_coupling_size_MHz": 16.0, "highest_NQR_line_MHz": 9.15}, "Cu8": {"Vzz_1e21_V_per_m2": 2.16, "asymmetry": 0.71, "Vzz_axis": "at 68° to its shortest bond (to Te)", "isotope": "63Cu", "quadrupole_coupling_size_MHz": 11.5, "highest_NQR_line_MHz": 6.2}, "Ge1": {"Vzz_1e21_V_per_m2": -5.9, "asymmetry": 0.75, "isotope": "73Ge", "quadrupole_coupling_size_MHz": 28.0, "highest_NQR_line_MHz": 4.44}, "Ge2": {"Vzz_1e21_V_per_m2": 6.31, "asymmetry": 0.07, "isotope": "73Ge", "quadrupole_coupling_size_MHz": 29.9, "highest_NQR_line_MHz": 4.98}, "Ge3": {"Vzz_1e21_V_per_m2": -0.94, "asymmetry": 0.35, "isotope": "73Ge", "quadrupole_coupling_size_MHz": 4.45, "highest_NQR_line_MHz": 0.734}, "Ge4": {"Vzz_1e21_V_per_m2": 5.79, "asymmetry": 0.05, "isotope": "73Ge", "quadrupole_coupling_size_MHz": 27.4, "highest_NQR_line_MHz": 4.57}, "Te1": {"Vzz_1e21_V_per_m2": -41.9, "asymmetry": 0.57}, "Te2": {"Vzz_1e21_V_per_m2": 52.1, "asymmetry": 0.09}, "Te3": {"Vzz_1e21_V_per_m2": 48.0, "asymmetry": 0.13}, "Te4": {"Vzz_1e21_V_per_m2": 47.1, "asymmetry": 0.06}, "Te5": {"Vzz_1e21_V_per_m2": 45.4, "asymmetry": 0.2}, "Te6": {"Vzz_1e21_V_per_m2": -37.4, "asymmetry": 0.76}, "Te7": {"Vzz_1e21_V_per_m2": -41.5, "asymmetry": 0.57}, "Te8": {"Vzz_1e21_V_per_m2": 47.7, "asymmetry": 0.07}, "Te9": {"Vzz_1e21_V_per_m2": -42.1, "asymmetry": 0.63}, "Te10": {"Vzz_1e21_V_per_m2": 47.2, "asymmetry": 0.09}, "Te11": {"Vzz_1e21_V_per_m2": 46.6, "asymmetry": 0.19}, "Te12": {"Vzz_1e21_V_per_m2": 47.8, "asymmetry": 0.17}}}, "structure": {"cell": {"a": 7.29, "b": 8.437, "c": 11.132, "alpha": 112.25, "beta": 90.12, "gamma": 89.92}, "sites": [["Cu", "1a", 0, 0, 0], ["Cu", "1a", 0.0096, 0.5014, 0.0035], ["Cu", "1a", 0.1671, 0.9227, 0.3445], ["Cu", "1a", 0.3365, 0.3382, 0.6748], ["Cu", "1a", 0.3414, 0.8427, 0.6772], ["Cu", "1a", 0.5106, 0.2499, 0.0023], ["Cu", "1a", 0.6838, 0.6739, 0.3447], ["Cu", "1a", 0.8448, 0.5922, 0.6729], ["Ge", "1a", 0.1659, 0.4344, 0.3516], ["Ge", "1a", 0.5085, 0.7512, 0.9958], ["Ge", "1a", 0.6726, 0.1714, 0.3436], ["Ge", "1a", 0.8487, 0.078, 0.6743], ["Te", "1a", 0.0135, 0.1187, 0.2467], ["Te", "1a", 0.1799, 0.5561, 0.6042], ["Te", "1a", 0.186, 0.0463, 0.5909], ["Te", "1a", 0.3307, 0.9697, 0.9229], ["Te", "1a", 0.337, 0.4556, 0.922], ["Te", "1a", 0.4988, 0.8673, 0.259], ["Te", "1a", 0.5102, 0.3889, 0.251], ["Te", "1a", 0.6658, 0.7907, 0.5899], ["Te", "1a", 0.6693, 0.3093, 0.6027], ["Te", "1a", 0.8439, 0.2172, 0.928], ["Te", "1a", 0.8517, 0.7086, 0.9217], ["Te", "1a", 1.0047, 0.6322, 0.2495]], "relaxed_in": "r²SCAN+rVV10", "starting_structure": "a calculated one from the Materials Project"}, "ground_state": {"method": "r²SCAN+rVV10", "program": "dft", "energy_above_hull_meV_per_atom": 25, "magnetic_order": "none"}, "notes_on_the_results": {"notes": ["At Cu2, a coarser mesh of k-points changes the gradient by 7%.", "At Cu5, a coarser mesh of k-points changes the gradient by 6%.", "By Löwdin's projections, Cu1's d orbitals hold 9.80 electrons, and dxy + dx²−y² − (dxz + dyz)/2 − dz² is +0.01, with z along the axis of Vzz; Cu3's d orbitals hold 9.81 electrons, and dxy + dx²−y² − (dxz + dyz)/2 − dz² is +0.02, with z along the axis of Vzz; Cu7's d orbitals hold 9.80 electrons, and dxy + dx²−y² − (dxz + dyz)/2 − dz² is −0.02, with z along the axis of Vzz. These counts move charge from anions to cations, so they compare only between sites with like neighbours, and to about 0.03 electron. A positive imbalance makes Vzz more positive, but uneven p orbitals, which aren't counted, often outweigh it.", "At Ge1, Ge2, Ge3, Ge4, Te1, Te2, Te3, Te4, Te5, Te6, Te7, Te8, Te9, Te10, Te11 and Te12, a coarser mesh of k-points may change the gradient by up to a quarter, or by 0.04 × 10²¹ V/m² where it is small.", "Where the asymmetry is near 1, Vzz's sign and axis say little.", "The remaining notes are on the crystal's structure and ground state.", "Another structure of this formula, one from the Materials Project in space group Imm2, lies 10 meV per atom below the crystal."]}, "run_times": {"this_property": ["r²SCAN+rVV10 single point with electric field gradients, 2 runs (24 atoms): 3.9 min (160 k-points) and 8.1 min (288 k-points) on 16 vCPUs (Intel Xeon).", "r²SCAN+rVV10 single point (24 atoms, 160 k-points): 1.9 min on 16 vCPUs (AMD EPYC).", "Together these used 3.7 vCPU-hours."]}}